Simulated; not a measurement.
{"formula": "FeTiF6", "space_group": "P-1", "property": "band gap and magnetic moments under pressure", "method": {"name": "r²SCAN+U (U = 2.5 eV on Fe and 1.4 eV on Ti), from cells of slightly less and more volume with the shape and atoms relaxed, at 0 K", "program": "dft", "known_error": "In our tests of r²SCAN on nine mostly stiff crystals without moments, the gap's dE/d ln V was on average 1.0 eV from the measured one and its dE/dP 7 meV per GPa, though a soft crystal's error per GPa can be many times that, and those tests say nothing of a magnet's slopes."}, "notes": ["The remaining notes are on the crystal's structure and ground state.", "In our tests on five chlorides and bromides, the gap in r²SCAN with a U was up to 1.5 eV too narrow. We have tested no fluoride, whose gap may be several eV too narrow.", "r²SCAN+U can choose the wrong magnetic order, or give one to a crystal that really has none.", "With a U, an order of the d orbitals can distort a crystal far more than it really does."], "caution": "Some of these results are doubtful; see the notes after them.", "structure": {"cell": {"a": 5.184, "b": 5.191, "c": 5.481, "alpha": 90.61, "beta": 118.04, "gamma": 119.42}, "sites": [["Fe", "1a", 0, 0, 0], ["Ti", "1g", 0, 0.5, 0.5], ["F", "2i", 0.1026, 0.8451, 0.7399], ["F", "2i", 0.1081, 0.7374, 0.267], ["F", "2i", 0.471, 0.6286, 0.7366]], "relaxed_in": "r²SCAN+U (U = 2.5 eV on Fe and 1.4 eV on Ti)", "starting_structure": "a calculated one, made by putting other elements into a structure from the Materials Project or the Crystallography Open Database and relaxing it with the learned potential PET-OMat"}, "values": {"gap_slope_with_pressure_meV_per_GPa": 4.8, "gap_slope_with_log_volume_eV": -0.06, "least_direct_gap_slope_with_log_volume_eV": -0.1, "log_moment_slope_with_log_volume": 0.01, "hydrostatic_bulk_modulus_GPa": 12.4}, "ground_state": {"method": "r²SCAN+U", "program": "dft", "energy_above_hull_meV_per_atom": 0, "band_gap_eV": 1.56, "magnetic_order": "antiferromagnetic"}, "notes_on_the_results": {"notes": ["With 2% less and more volume (steps of 0.02 in ln V), and the shape and atoms relaxed, in the same magnetic order, the pressure changes by +0.28 and −0.22 GPa, which is a bulk modulus of 12.4 GPa. Each 1% of volume changes a by 0.57%, b by 0.53% and c by 0.10%, and the angles too.", "The r²SCAN+U gap changes by +1 meV when squeezed and by −2 meV when stretched, so dE/d ln V is −0.06 eV and dE/dP is 4.8 meV per GPa.", "The least direct gap changes by +1 meV when squeezed and by −3 meV when stretched, so its dE/d ln V is −0.10 eV and its dE/dP is 8.2 meV per GPa. The two sides differ, so that slope is rough.", "The integral of the spin density's size, which is 0.50 μB per atom, changes by −0.01% when squeezed and by +0.01% when stretched, so d ln m/d ln V is 0.01.", "A slope of under 1 eV in the volume is within the method's error, so even its sign is unsure.", "The remaining notes are on the crystal's structure and ground state.", "The crystal's relaxation began in space group R-3 with 8 atoms in the primitive cell, and didn't keep that symmetry."]}, "run_times": {"this_property": ["r²SCAN+U relaxation in a fixed cell, 11 runs (16 atoms, 196 k-points, spin-polarised): from 64 s (2 steps) to 4.0 min (5 steps) on 16 vCPUs (AMD EPYC), summing to 23 min.", "r²SCAN+U single point with band energies, 3 runs (16 atoms, 196 k-points, bands at 89 k-points, spin-polarised): 31 to 52 s each on 16 vCPUs (AMD EPYC), summing to 2.2 min.", "Together these used 6.6 vCPU-hours."]}}